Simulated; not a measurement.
{"film": "amorphous Hf₂Si₂O₅N₂", "guest": "Hf", "charge": "+4", "method": "Plane-wave PAW DFT in our DFT code, at Γ, in fixed periodic cells with one added atom of the guest. Many starts were proposed by a learned potential, and r²SCAN found every structure here, with a cutoff of 330 eV, coarse grids and a held total spin. Energies are single points at those structures, with a free spin and the program's search for lower electronic states, in r²SCAN, r²SCAN+rVV10 and PBEsol at 570 eV, and in HSE06 and DD-PBE0 at 510 eV. (The cutoffs are smooth, and the program's warnings quote their upper ends, 10% higher.) Another method may prefer another site, spin or path than r²SCAN's. DD-PBE0 is PBE0 with 1/ε∞ of exact exchange, here 0.27. A full shell with a wide gap was tested for a magnetic state only in r²SCAN. There is no spin–orbit coupling, and no thermal or zero-point term. A cell's highest filled and lowest empty Kohn–Sham levels are given where they lie at the guest, shifted for its images, which can put them outside the gap.", "cells": "The film is modelled by 6 periodic cells, with no surface, which were chosen from 12 for a low energy, a wide gap and few dangling bonds. First the learned potential PET-MAD-S 1.6 quenched them from the melt at a median rate of about 70 K/ps, with springs to keep hot anions from pairing. r²SCAN, in an earlier build of our DFT code, then aged each by keeping whichever of over 100 local disturbances lowered it, and r²SCAN+rVV10 relaxed it to zero stress. This record uses 2 of them.", "check_against_measurements": "This film and charge haven't been checked. In the method's main check, which it missed, singly charged ions' barriers in SiO₂ and As₂Se₃ were about a quarter too low. Six looser comparisons were from 56% too low to 31% too high, and four disputed or doubtful measurements were missed by factors of 2 to 9.", "known_errors": "Cells' barriers scatter by a median 21% of their mean. A missed chain leaves a barrier too high, and a missed site too low. Searched twice as hard from another seed, 11 barriers under 2.8 eV moved by a mean of 7% (37% at worst). Higher ones are usually too high: 11 moved by a mean of 12% (39% at worst), mostly downwards. The RPA, at r²SCAN's structures, differed from 113 full shells' barriers by a mean of 4%, and VASP's r²SCAN from 14 barriers by 1%. In cells four times as large, 9 barriers at charge +1 moved by a mean of 1.4%, and 3 other saddles weren't found again. Real films have rarer and deeper traps, and other defects, than a few small cells do.", "film_alone": {"atoms_in_a_cell": {"Hf": 20, "N": 20, "O": 50, "Si": 20}, "density_g_per_cm3": 6.31, "r²SCAN_permittivity_at_Γ_as_a_median_of_three_cells": {"static": 11.9, "optical": 3.76}, "gap_at_Γ_eV": {"r²SCAN": 3.48, "r²SCAN+rVV10": 3.44, "PBEsol": 3.03, "HSE06": 4.38, "DD-PBE0": 5.3}}, "definitions": "A cell's barrier is the highest top on the lowest chain of hops found that takes the guest from its lowest site to a site at least 10 Å away, and counts from the lowest site. The search, in r²SCAN, pulled the guest from the low sites in many directions, ran elastic bands between some of them, converged the saddles that mattered, and relaxed to both sides of each. The other methods were run only at the first site and r²SCAN's one or two highest tops, so they can miss their own highest. It's that atom's own barrier, with no field and no other defect. The charge is the whole cell's, and the barrier has no correction for its images. The film's strain energy is that of its atoms as they stand, with the guest taken away, over the untouched film. Its lasting change compares the last site with the first, each emptied and relaxed. Two of the film's atoms count as bonded up to 0.33 Å over their covalent radii's sum, unless both are Si, Ge, B or P and they share two or more N, O or C neighbours. A bond is listed as broken or made only if their distance also changes by over 0.5 Å, and a metal's contacts with metals, Si or Ge aren't listed.", "this_charge's_mean_energy_over_the_stablest_at_mid-gap_eV": {"r²SCAN": 0.0, "HSE06": 0.0}, "mean_barrier_eV": {"r²SCAN": 4.8, "r²SCAN+rVV10": 4.8, "PBEsol": 4.33, "HSE06": 4.84, "DD-PBE0": 4.87}, "methods_spread_percent_of_r²SCAN's": 11, "methods_agree_on_the_cells'_order": true, "rates": {"about": "log₁₀ of the rate a second of such a move, from each method's mean barrier, with an assumed prefactor of 10¹³ a second, no field, and the film and the charge unchanged. An error of 0.2 eV is 1.5 powers of ten at 400 °C.", "100 °C": {"r²SCAN": -51.8, "r²SCAN+rVV10": -51.8, "PBEsol": -45.5, "HSE06": -52.4, "DD-PBE0": -52.8, "r²SCAN's_slowest_and_fastest_cells": [-65.2, -38.3]}, "400 °C": {"r²SCAN": -22.9, "r²SCAN+rVV10": -22.9, "PBEsol": -19.4, "HSE06": -23.2, "DD-PBE0": -23.5, "r²SCAN's_slowest_and_fastest_cells": [-30.4, -15.4]}}, "by_cell": {"cell 1": {"search": "10 paths that a learned potential proposed, 1112 pulls (205 of them drawing together atoms of the film that had lost a bond) and 17 bands met 532 sites and 112 converged saddles, in 49,225 force calls, of which the last 14,614 gained little or nothing.", "barrier_eV": {"r²SCAN": 5.79, "r²SCAN+rVV10": 5.82, "PBEsol": 5.35, "HSE06": 5.77, "DD-PBE0": 5.82}, "r²SCAN": {"lowest_site": {"film's_bonds_changed": {"broken": {"Hf–O": 6, "Hf–N": 2, "Si–N": 1, "Si–O": 2}, "made": {"Hf–N": 2, "Hf–O": 5, "Si–N": 1, "Si–O": 2}}, "neighbours_Å": "O 1.98, N 2.06, O 2.08, O 2.12, N 2.19, N 2.98", "guest's_Bader_charge_e": 2.66, "cell's_moment_μB": 0, "film's_strain_energy_eV": 7.28, "atoms_within_3.6_Å_of_the_guest_xyz": "O 0.87 1.78 -0.07; N -0.86 -0.18 -1.86; O -1.45 0.28 1.46; O 2.02 -0.36 -0.53; N 0.18 -1.85 1.15; N 1.61 0.09 2.51; O -2.56 -1.91 -0.01; Si 0.98 -1.51 2.65; Hf 2.99 1.45 0.03; Hf -2.09 -1.65 2.10; Hf -2.59 -1.22 -1.84; O -0.04 2.41 2.42; Si -0.26 0.10 -3.42; Si 3.00 -1.60 -0.91; Si -0.19 -3.49 0.75"}, "highest_top": {"distance_from_the_lowest_site_Å": 8.4, "film's_bonds_changed_since_then": {"broken": {"Hf–O": 13, "Hf–N": 6, "Si–N": 1, "Si–O": 3}, "made": {"Hf–O": 9, "Hf–N": 3, "Si–N": 2, "Si–O": 2}}, "neighbours_Å": "O 1.84, O 1.99, N 2.28, O 2.31, N 2.43, O 2.46, O 2.96", "guest's_Bader_charge_e": 2.58, "cell's_moment_μB": 0, "film's_strain_energy_eV": 9.15, "atoms_within_3.6_Å_of_the_guest_xyz": "O 0.48 1.78 0.12; O 1.77 -0.67 -0.60; N -1.92 0.51 1.12; O -1.73 -1.28 -0.82; N 0.58 -0.13 2.35; O -0.77 -1.99 1.21; Si -2.24 -1.13 0.74; O -0.19 0.89 -2.81; Si 2.93 0.62 -0.75; Si -2.40 1.96 0.31; Si 0.30 -1.86 2.52; N -2.40 1.64 -1.37; Hf -0.77 1.66 2.65; O 3.06 1.04 0.82; O -0.08 -2.88 -1.87; Hf 1.78 -2.58 -1.49; Si -1.21 2.13 -2.52"}, "hops": [{"top_eV": 4.28, "top_is": "the highest point of a pull or a band, as no saddle converged", "neighbours_at_the_top_Å": "O 1.95, N 2.03, O 2.03, O 2.09, N 2.62, O 2.67", "next_site_eV": 1.14, "neighbours_there_Å": "N 2.08, O 2.09, O 2.09, O 2.10, O 2.26, N 2.37, O 2.89", "guest_moves_Å": 2.3, "film's_largest_move_Å": 2.6, "lesser_sites_passed": 2}, {"top_eV": 4.73, "neighbours_at_the_top_Å": "O 2.01, O 2.03, N 2.04, O 2.05, O 2.19", "next_site_eV": 2.08, "neighbours_there_Å": "N 1.97, O 2.08, O 2.09, O 2.16, O 2.23, O 2.41, O 2.64", "guest_moves_Å": 3.7, "film's_largest_move_Å": 2.0, "lesser_sites_passed": 5}, {"top_eV": 4.66, "top_is": "the highest point of a pull or a band, as no saddle converged", "neighbours_at_the_top_Å": "O 1.94, O 2.03, O 2.08, O 2.09, O 2.14, O 2.47", "next_site_eV": 1.68, "neighbours_there_Å": "O 2.02, O 2.02, O 2.05, O 2.08, O 2.24, N 2.26, N 2.96", "guest_moves_Å": 3.1, "film's_largest_move_Å": 1.7, "lesser_sites_passed": 2}, {"top_eV": 5.79, "neighbours_at_the_top_Å": "O 1.84, O 1.99, N 2.28, O 2.31, N 2.43, O 2.46, O 2.96", "next_site_eV": 2.59, "neighbours_there_Å": "O 2.00, O 2.01, O 2.08, O 2.19, O 2.23, N 2.31, O 2.39", "guest_moves_Å": 4.7, "film's_largest_move_Å": 3.8, "lesser_sites_passed": 19}, {"top_eV": 5.76, "neighbours_at_the_top_Å": "O 1.93, O 1.95, O 1.97, O 2.08, O 2.24, O 2.75", "next_site_eV": 2.01, "neighbours_there_Å": "O 1.96, O 2.03, O 2.04, O 2.10, O 2.23, N 2.28", "guest_moves_Å": 3.8, "film's_largest_move_Å": 1.7, "lesser_sites_passed": 4}, {"top_eV": 4.5, "neighbours_at_the_top_Å": "O 2.03, O 2.06, O 2.15, O 2.26, O 2.39, O 2.45, O 2.52, N 2.79", "next_site_eV": 3.94, "neighbours_there_Å": "O 1.96, O 1.97, O 2.13, O 2.16, O 2.23, O 2.41", "guest_moves_Å": 2.2, "film's_largest_move_Å": 1.0, "lesser_sites_passed": 1}], "film's_bonds_changed_at_the_end": {"broken": {"Hf–O": 18, "Hf–N": 8, "Si–N": 1, "Si–O": 5}, "made": {"Hf–N": 9, "Hf–O": 20, "Si–N": 2, "Si–O": 4}}, "lasting_change_in_the_film_eV": -2.18}}, "cell 2": {"search": "6 paths that a learned potential proposed, 644 pulls (84 of them drawing together atoms of the film that had lost a bond) and 17 bands met 303 sites and 72 converged saddles, in 30,154 force calls, of which the last 8,253 gained little or nothing.", "barrier_eV": {"r²SCAN": 3.8, "r²SCAN+rVV10": 3.77, "PBEsol": 3.32, "HSE06": 3.91, "DD-PBE0": 3.93}, "r²SCAN": {"lowest_site": {"film's_bonds_changed": {"broken": {"Hf–O": 12, "Hf–N": 1, "Si–N": 1, "Si–O": 1}, "made": {"Hf–O": 9, "Hf–N": 2, "Si–O": 2}}, "neighbours_Å": "O 1.97, O 2.01, N 2.05, O 2.22, O 2.25, N 2.71", "guest's_Bader_charge_e": 2.7, "cell's_moment_μB": 0, "film's_strain_energy_eV": 11.29, "atoms_within_3.6_Å_of_the_guest_xyz": "O 1.08 -1.12 -1.20; O -1.55 -0.05 -1.28; N 1.05 1.76 -0.20; O -0.94 1.31 1.53; O -0.76 -1.20 1.75; N 2.36 -0.14 1.33; Si 2.49 1.51 0.64; Hf 0.08 3.01 1.23; Si -2.13 -0.99 -2.42; Hf -2.06 0.23 2.77; Si 2.43 -1.91 -1.56; O -1.39 3.28 -0.41"}, "highest_top": {"distance_from_the_lowest_site_Å": 5.7, "film's_bonds_changed_since_then": {"broken": {"Hf–O": 15, "Hf–N": 2, "Si–N": 1, "Si–O": 3}, "made": {"Hf–O": 16, "Hf–N": 1, "Si–N": 2, "Si–O": 2}}, "neighbours_Å": "O 2.00, O 2.01, O 2.06, O 2.11, O 2.23, O 2.65, N 2.79", "guest's_Bader_charge_e": 2.66, "cell's_moment_μB": 0, "film's_strain_energy_eV": 8.53, "atoms_within_3.6_Å_of_the_guest_xyz": "O -1.16 -1.19 1.11; O -1.02 0.74 -1.57; O -0.58 1.47 1.32; O 1.89 0.94 0.16; O 1.68 -1.31 -0.63; O 0.60 -0.32 2.57; N -0.49 -2.60 -0.89; Si 2.89 -0.15 -0.64; Si 0.83 -2.19 -1.83; Hf 1.71 1.27 2.19; Hf -2.18 0.11 2.20; Hf -2.43 -2.02 -0.36; O -3.28 -0.17 0.50; N 0.63 -1.10 -3.10; Si -1.11 2.34 -2.22; N 0.29 3.08 -1.64"}, "hops": [{"top_eV": 3.53, "top_is": "the highest point of a pull or a band, as no saddle converged", "neighbours_at_the_top_Å": "O 1.94, O 2.04, O 2.07, O 2.17, O 2.31, N 2.36", "next_site_eV": 1.08, "neighbours_there_Å": "O 1.94, O 2.00, O 2.12, O 2.14, O 2.15, O 2.40", "guest_moves_Å": 1.9, "film's_largest_move_Å": 2.3, "lesser_sites_passed": 7}, {"top_eV": 3.25, "top_is": "the highest point of a pull or a band, as no saddle converged", "neighbours_at_the_top_Å": "O 1.86, O 1.95, O 2.09, O 2.13, O 2.77", "next_site_eV": 0.72, "neighbours_there_Å": "O 2.03, O 2.05, O 2.11, O 2.15, O 2.17, N 2.41, O 2.60", "guest_moves_Å": 2.6, "film's_largest_move_Å": 1.7, "lesser_sites_passed": 2}, {"top_eV": 3.04, "neighbours_at_the_top_Å": "O 1.95, O 1.98, O 2.13, O 2.19, N 2.86, O 2.88", "next_site_eV": 0.94, "neighbours_there_Å": "O 1.97, O 2.13, O 2.14, O 2.17, O 2.22, N 2.43, O 2.45", "guest_moves_Å": 0.1, "film's_largest_move_Å": 1.0, "lesser_sites_passed": 3}, {"top_eV": 3.8, "neighbours_at_the_top_Å": "O 2.00, O 2.01, O 2.06, O 2.11, O 2.23, O 2.65, N 2.79", "next_site_eV": 0.02, "neighbours_there_Å": "O 2.02, O 2.03, O 2.09, O 2.17, O 2.20, O 2.31, N 2.36", "guest_moves_Å": 5.1, "film's_largest_move_Å": 2.5, "lesser_sites_passed": 6}, {"top_eV": 3.23, "neighbours_at_the_top_Å": "O 1.93, O 1.96, O 2.02, O 2.07, O 2.58, O 2.58, N 2.82", "next_site_eV": 0.02, "neighbours_there_Å": "O 1.98, O 2.04, O 2.09, N 2.11, O 2.17, O 2.20", "guest_moves_Å": 3.0, "film's_largest_move_Å": 2.9, "lesser_sites_passed": 7}, {"top_eV": 1.9, "neighbours_at_the_top_Å": "O 1.93, O 1.97, O 2.06, O 2.08, O 2.40, N 2.71", "next_site_eV": 1.59, "neighbours_there_Å": "O 1.99, O 2.00, O 2.07, O 2.09, O 2.34, O 2.39, O 2.65", "guest_moves_Å": 2.1, "film's_largest_move_Å": 2.6, "lesser_sites_passed": 3}], "film's_bonds_changed_at_the_end": {"broken": {"Hf–O": 21, "Hf–N": 3, "Si–N": 1, "Si–O": 4}, "made": {"Hf–O": 19, "Hf–N": 2, "Si–N": 2, "Si–O": 4}}, "lasting_change_in_the_film_eV": -1.0}}}, "run_times": ["further relaxations at one charge, in r²SCAN at the searches' cutoff, in our DFT code, 2 runs (111 atoms): 80 to 85 s each on one H100.", "a stretch of the search for hops, in r²SCAN at the searches' cutoff, in our DFT code, 5 runs (111 atoms): 422 to 3,418 s each on one H100.", "searches for saddles and their ends with a learned potential, and not DFT, 4 runs (111 atoms): 343 to 676 s each on one shared H100.", "saddles from proposed paths, in r²SCAN at the searches' cutoff, in our DFT code, 2 runs (111 atoms): 174 to 353 s each on one H100.", "single points in r²SCAN, with the search for lower states, in our DFT code, 8 runs (110 to 111 atoms): 321 to 2,056 s each on 8 vCPUs (AMD EPYC 9755).", "single points in r²SCAN, then r²SCAN+rVV10, then PBEsol, with the search for lower states, in our DFT code, 5 runs (111 atoms): 150 to 222 s each on 8 vCPUs (AMD EPYC 9755).", "single points in HSE06, then DD-PBE0, with the search for lower states, in our DFT code, 5 runs (111 atoms): 16 to 25 s each on one H100.", "relaxations of the film with the guest taken out, in r²SCAN at the searches' cutoff, in our DFT code, 2 runs (110 atoms): 671 to 699 s each on 4 vCPUs (AMD EPYC 9755).", "bands that could complete a lower chain, in r²SCAN at the searches' cutoff, in our DFT code (111 atoms): 48 s on one H100."]}